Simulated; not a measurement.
{"subject": "GaAlAs₂ with Cd on 6.25% of the Al sites (6.8×10²⁰ cm⁻³)", "series": ["Dopants on 6.25% of the Al sites of GaAlAs₂ (6.8×10²⁰ cm⁻³)", "Cd on Al in GaAlAs₂"], "host": {"name": "GaAlAs₂", "space_group": "P-4m2", "conventional_vectors_ang": {"a": [0.0, -4.014, 0.0], "b": [4.014, 0.0, 0.0], "c": [0.0, 0.0, 5.669]}, "about": "Its lattice was relaxed beforehand in our DFT code, with r²SCAN. It's an ordered model of an alloy whose real crystals are usually disordered.", "conduction_edge_at": "R", "valence_edge_at": "Γ"}, "cell": {"about": "One neutral dopant in a periodic cell with the undoped lattice, so the dopants form an ordered array, all of them substitutional, with no pairs, clusters or compensating defects. It doesn't show whether so much can be dissolved, or how much of it would be active in a real sample. In particular, one neutral dopant can't form a negative DX centre by taking another's electron.", "formula": "Ga16Al15As32Cd", "nearest_dopants_apart_ang": 11.4, "vectors_ang": [[8.028, 8.028, 0.0], [-8.028, 8.028, 0.0], [0.0, 8.028, 11.338]]}, "structure": {"method": "r²SCAN in VASP 6.6.1 (our patched build), on a k-mesh of 3×3×3, through Γ, with our own optimiser. PBEsol first relaxed 6 starts with no symmetry in a cell of 64 atoms: the dopant on its site, with its neighbours moved out or in, with a bond broken in either of two ways, and shaken. r²SCAN then relaxed the lowest few there, each with the symmetry that it nearly had, and the best once more with no symmetry and a bond stretched. A form with less symmetry is taken only if it's lower by about 0.03 eV. In r²SCAN, a dopant whose valence differs from the replaced atom's began with a moment, and unless one is given lost it, or was lower without it. A hybrid's own relaxation, which wasn't run, might trap a carrier that this leaves free.", "site": "Al site, beside 4 As", "point_group": "-42m", "keeps_the_site's_symmetry": true, "dopant's_move_ang": 0.0, "bonds_ang": ["As 2.581", "As 2.581", "As 2.581", "As 2.581"], "the_replaced_atom's_bonds_ang": ["As 2.454", "As 2.454", "As 2.454", "As 2.454"], "atoms_near_the_dopant_ang": ["Cd 0.000 0.000 0.000", "As -2.111 0.000 -1.484", "As 0.000 -2.111 1.484", "As 0.000 2.111 1.484", "As 2.111 0.000 -1.484", "Ga -2.031 -2.004 -2.849", "Ga -2.004 2.031 2.849", "Ga 2.004 -2.031 2.849", "Ga -2.031 2.004 -2.849", "Ga 2.031 -2.004 -2.849", "Ga 2.004 2.031 2.849", "Ga 2.031 2.004 -2.849", "Ga -2.004 -2.031 2.849", "Al 0.000 4.034 0.012", "Al 4.034 0.000 -0.012", "Al -4.034 0.000 -0.012", "Al 0.000 -4.034 0.012"]}, "lattice_strain": {"method": "r²SCAN in VASP 6.6.1 (our patched build): the doped cell's stress, less the undoped cell's and corrected for the plane waves' cutoff and the forces left on its atoms, over the host's stiffness. This is the strain that would free the cell, to first order, averaged over the dopant's orientations. It includes the free carriers' own effect. The bands below are at the undoped lattice, and the gap's further change is the undoped host's under this strain, in r²SCAN.", "known_error": "Against measured lattices, for 17 dopants in Si, Ge, diamond, GaAs, GaSb and two oxides, the median error in the strain over the dopants' density was 0.25 Å³, or 9%, with every sign right, which passed our check. In those oxides, Nb's in SrTiO₃ was 1% too large, and Sn's in In₂O₃ 37% too small. It has no layered host.", "mean_linear_strain_percent": 0.21, "by_axis_percent": {"across c": 0.17, "along c": 0.288}, "linear_strain_over_the_dopants'_density_ang3": 3.06, "gap's_further_change_eV": -0.023}, "bands": {"method": "Each method is a self-consistent run in VASP 6.6.1 (our patched build) on the structure above, with a Gaussian smearing of 0.08 eV and no spin–orbit coupling. Our own script unfolds its orbitals by projecting them on the host's Bloch states. A doped cell's band edge is where most of the weight of the host's edge state has gone, so the dopant's own states may lie in the gap beyond it. Where the dopant splits degenerate states, an edge or valley is the mean of those that fold onto one k-point of the cell. Changes are from the same cell with no dopant, and an edge's own shift is against the mean potential at the cores of the host's atoms beyond the dopant's neighbours. A share on an atom is that of the weight within all the atoms' spheres. Carriers count as free where over half of their orbital (or 35%, if that gives a whole number of them) lies on the host's few states nearest the edge, or nearly all on its nearest dozen, and the edge itself holds some. Two filled orbitals that share one such state evenly count as one. The plane waves reach 430 eV, with the PAW files Al_GW, As_GW, Cd_GW and Ga_d_GW. The undoped host's Fermi surface for that many carriers comes from fine k-meshes of its primitive cell, in the same method, at 0 K, and gives the rigid bands' values. The unfolded band's shift and slope at 4 pairs of k-points then give the values with the dopant, and those with the same carriers in a uniform background in its place. Those points lie away from the array's Bragg planes, on HSE06's surface for the nearest of 0.5, 1, 2 or 3 carriers in the cell. An ordered array also slows an orbital just by mixing in the host's states that it folds nearby, as a random alloy wouldn't. So the slope is divided by that which the same mixture of up to 14 of the nearest would have in the rigid bands. The Fermi level and the edges keep the array's repulsion between those states, except among nearly level ones, whose mean is taken. The optical mass is ne²/ε₀ωp², with ωp unscreened, so a measured plasma edge lies lower by about √ε∞. It has no enhancement by phonons. None of these functionals has the carriers' dynamical screening, which narrows a real doped crystal's gap, and only the hybrid has part of their exchange. The absorption edge is the lowest vertical transition that the carriers don't block, whether or not it's allowed, with no excitons or band tails. The band that holds no carriers is taken to shift as its edge does. The array folds host states near the valence edge onto each other, and the dopant's self-consistent potential mixes them. The scattering potential is the root-mean-square matrix element between those that first become nearly level, about 0.21 eV from the edge and 0.55 Å⁻¹ apart, times the cell's volume. Where a second band is nearly level at the same wavevector, the mean includes the element with it too, which may be zero by symmetry. In the Born approximation the rate of scattering between them goes as its square. It isn't a mobility, and says nothing of scattering between other states. It's left out where the dopant mixes them strongly with further levels.", "known_error": "The masses missed our check against measured plasma energies: for 10 pairs of host and dopant, HSE06's median error was 32%, and the meta-GGAs' 19 to 34%. In HSE06, Mo in In₂O₃ got no mass, and counts as a miss. P in Ge was within 1%, Sn in In₂O₃ about 10% too light, C in GaAs 45% too heavy, and Nb in SrTiO₃ 65% too light. Two labs' masses for Al in ZnO themselves differ by a factor of 1.8. The rise of the absorption edge, or of the Fermi level over the valence edge, missed our check: for 10 donors in oxides and GaN, HSE06's was always above the measured one, by a median of 0.24 eV, or 82%, and the meta-GGAs' by 0.23 to 0.29 eV. It had the right order in 39 of the 41 pairs of one lab's samples that differ by over 0.05 eV. The gap's narrowing by carriers missed our check: for Si in β-Ga₂O₃ and Zn in GaAs, HSE06 gave only about 12% of that inferred from measurements, and the meta-GGAs about 5%. In our tests on F in ZnO and Al in Si, a cutoff of 620 eV with finer grids moved the meta-GGAs' change of gap, Fermi level and mass by at most 1%. For Al in 54 atoms of Si, a finer k-mesh moved HSE06's by 3%, 1% and under 1%. The array's shape matters. For 147 dopants in two shapes of cell, scaled to one concentration, r²SCAN's change of gap differed by a median of 0.012 eV (28% of it), and for one in ten by over 0.04 eV, or more than its own size. Between two shapes of cell, for 120 donors and acceptors in r²SCAN, the dopant's effect on the Fermi level differed by a median of 0.006 eV (2% of its depth), and for one in ten by over 0.04 eV (9%). Its effect on the mass differed by under 4% of the mass for nine in ten.", "HSE06, a screened hybrid": {"k_mesh": "2×2×2, shifted off Γ", "spin": "It was run without spin.", "outcome": "Each dopant gives 1 free hole to the host's valence band, or 6.8×10²⁰ cm⁻³.", "undoped_gap_eV": 1.825, "gap_change_eV": -0.108, "conduction_edge": {"shift_eV": 0.034, "weight_kept_percent": 95, "on_the_dopant_percent": 0.2}, "valence_edge": {"shift_eV": 0.142, "weight_kept_percent": 90, "on_the_dopant_percent": 3.2, "split_between": [{"shift_eV": -0.629, "weight_percent": 7}, {"shift_eV": 0.142, "weight_percent": 90}]}, "next_valleys": [{"band": "conduction", "at": "Γ", "from_the_edge_when_undoped_eV": 0.051, "change_eV": -0.008}, {"band": "conduction", "at": "0.94 of the way from Γ to M", "from_the_edge_when_undoped_eV": 0.254, "change_eV": 0.036}], "free_holes": {"with_the_dopant": {"fermi_level_below_the_valence_edge_eV": 0.177, "fermi_level_below_the_conduction_edge_eV": 1.895, "optical_mass_in_electron_masses": 0.484, "unscreened_plasma_energy_eV": 1.4}, "undoped_in_a_uniform_background": {"gap_change_eV": -0.014, "fermi_level_below_the_valence_edge_eV": 0.2, "absorption_edge's_rise_eV": 0.237, "optical_mass_in_electron_masses": 0.463, "unscreened_plasma_energy_eV": 1.43}, "undoped_with_rigid_bands": {"fermi_level_below_the_valence_edge_eV": 0.188, "absorption_edge's_rise_eV": 0.244, "optical_mass_in_electron_masses": 0.465, "optical_mass_by_axis": {"across c": 0.466, "along c": 0.463}, "unscreened_plasma_energy_eV": 1.42, "states_at_the_fermi_level_per_eV_cm3": 5.7e+21}}, "band_at_the_fermi_surface": {"slope_over_the_undoped_band's": 0.96, "at_each_pair_of_k_points": [0.99, 0.97, 0.97, 0.93], "with_only_the_seven_nearest_put_down_to_the_array": 0.92, "with_the_array's_own_slowing": 0.83, "weight_kept_percent": 83, "on_the_dopant_percent": 4.1, "mostly_in_its_shell": "p", "on_the_replaced_atom_when_undoped_percent": 0.5}, "scattering_potential_for_holes_eV_ang3": 4.0, "notes": ["It's given no absorption edge with the dopant, since the conduction band wasn't followed at that transition's k-point."]}, "r²SCAN, a meta-GGA": {"k_mesh": "5×5×5, through Γ", "spin": "It was started with a moment, and lost it.", "outcome": "Each dopant gives 1 free hole to the host's valence band, or 6.8×10²⁰ cm⁻³.", "undoped_gap_eV": 1.448, "gap_change_eV": -0.081, "conduction_edge": {"shift_eV": 0.037, "weight_kept_percent": 97, "on_the_dopant_percent": 0.2}, "valence_edge": {"shift_eV": 0.118, "weight_kept_percent": 90, "on_the_dopant_percent": 3.5, "split_between": [{"shift_eV": -0.589, "weight_percent": 8}, {"shift_eV": 0.118, "weight_percent": 90}]}, "next_valleys": [{"band": "conduction", "at": "Γ", "from_the_edge_when_undoped_eV": 0.074, "change_eV": -0.01}, {"band": "conduction", "at": "0.94 of the way from Γ to M", "from_the_edge_when_undoped_eV": 0.304, "change_eV": 0.034}], "free_holes": {"with_the_dopant": {"fermi_level_below_the_valence_edge_eV": 0.164, "fermi_level_below_the_conduction_edge_eV": 1.531, "optical_mass_in_electron_masses": 0.505, "unscreened_plasma_energy_eV": 1.37}, "undoped_in_a_uniform_background": {"gap_change_eV": 0.013, "fermi_level_below_the_valence_edge_eV": 0.185, "absorption_edge's_rise_eV": 0.259, "optical_mass_in_electron_masses": 0.481, "unscreened_plasma_energy_eV": 1.4}, "undoped_with_rigid_bands": {"fermi_level_below_the_valence_edge_eV": 0.186, "absorption_edge's_rise_eV": 0.25, "optical_mass_in_electron_masses": 0.479, "optical_mass_by_axis": {"across c": 0.479, "along c": 0.478}, "unscreened_plasma_energy_eV": 1.4, "states_at_the_fermi_level_per_eV_cm3": 5.9e+21}, "rigid_bands'_change_with_spin_orbit_coupling": {"fermi_level's_depth_eV": 0.087, "optical_mass_percent": 24}}, "band_at_the_fermi_surface": {"slope_over_the_undoped_band's": 0.95, "at_each_pair_of_k_points": [0.97, 0.95, 0.95, 0.93], "with_only_the_seven_nearest_put_down_to_the_array": 0.91, "with_the_array's_own_slowing": 0.82, "weight_kept_percent": 82, "on_the_dopant_percent": 4.5, "mostly_in_its_shell": "p", "on_the_replaced_atom_when_undoped_percent": 0.5}, "scattering_potential_for_holes_eV_ang3": 4.0, "notes": ["It's given no absorption edge with the dopant, since the conduction band wasn't followed at that transition's k-point."]}, "TASK, a meta-GGA made for band gaps": {"k_mesh": "5×5×5, through Γ", "spin": "It was started with a moment, and lost it.", "outcome": "Each dopant gives 1 free hole to the host's valence band, or 6.8×10²⁰ cm⁻³.", "undoped_gap_eV": 1.996, "gap_change_eV": -0.09, "conduction_edge": {"shift_eV": 0.042, "weight_kept_percent": 98, "on_the_dopant_percent": 0.2}, "valence_edge": {"shift_eV": 0.132, "weight_kept_percent": 89, "on_the_dopant_percent": 3.8, "split_between": [{"shift_eV": -0.601, "weight_percent": 9}, {"shift_eV": 0.132, "weight_percent": 89}]}, "next_valleys": [{"band": "conduction", "at": "Γ", "from_the_edge_when_undoped_eV": 0.16, "change_eV": -0.01}, {"band": "conduction", "at": "0.94 of the way from Γ to M", "from_the_edge_when_undoped_eV": 0.352, "change_eV": 0.031}], "free_holes": {"with_the_dopant": {"fermi_level_below_the_valence_edge_eV": 0.167, "fermi_level_below_the_conduction_edge_eV": 2.073, "optical_mass_in_electron_masses": 0.505, "unscreened_plasma_energy_eV": 1.37}, "undoped_in_a_uniform_background": {"gap_change_eV": 0.015, "fermi_level_below_the_valence_edge_eV": 0.192, "optical_mass_in_electron_masses": 0.475, "unscreened_plasma_energy_eV": 1.41}, "undoped_with_rigid_bands": {"fermi_level_below_the_valence_edge_eV": 0.192, "optical_mass_in_electron_masses": 0.473, "optical_mass_by_axis": {"across c": 0.475, "along c": 0.471}, "unscreened_plasma_energy_eV": 1.41, "states_at_the_fermi_level_per_eV_cm3": 5.7e+21}}, "band_at_the_fermi_surface": {"slope_over_the_undoped_band's": 0.94, "at_each_pair_of_k_points": [0.96, 0.93, 0.94, 0.93], "with_only_the_seven_nearest_put_down_to_the_array": 0.89, "with_the_array's_own_slowing": 0.79, "weight_kept_percent": 80, "on_the_dopant_percent": 4.9, "mostly_in_its_shell": "p", "on_the_replaced_atom_when_undoped_percent": 0.5}, "scattering_potential_for_holes_eV_ang3": 6.0}, "LAK, a meta-GGA made for gaps and bonding": {"k_mesh": "5×5×5, through Γ", "spin": "It was started with a moment, and lost it.", "outcome": "Each dopant gives 1 free hole to the host's valence band, or 6.8×10²⁰ cm⁻³.", "undoped_gap_eV": 1.811, "gap_change_eV": -0.098, "conduction_edge": {"shift_eV": 0.035, "weight_kept_percent": 97, "on_the_dopant_percent": 0.2}, "valence_edge": {"shift_eV": 0.133, "weight_kept_percent": 88, "on_the_dopant_percent": 4.0, "split_between": [{"shift_eV": -0.565, "weight_percent": 10}, {"shift_eV": 0.133, "weight_percent": 88}]}, "next_valleys": [{"band": "conduction", "at": "Γ", "from_the_edge_when_undoped_eV": 0.143, "change_eV": -0.01}, {"band": "conduction", "at": "0.94 of the way from Γ to M", "from_the_edge_when_undoped_eV": 0.248, "change_eV": 0.034}], "free_holes": {"with_the_dopant": {"fermi_level_below_the_valence_edge_eV": 0.159, "fermi_level_below_the_conduction_edge_eV": 1.872, "optical_mass_in_electron_masses": 0.528, "unscreened_plasma_energy_eV": 1.34}, "undoped_in_a_uniform_background": {"gap_change_eV": 0.009, "fermi_level_below_the_valence_edge_eV": 0.185, "absorption_edge's_rise_eV": 0.216, "optical_mass_in_electron_masses": 0.495, "unscreened_plasma_energy_eV": 1.38}, "undoped_with_rigid_bands": {"fermi_level_below_the_valence_edge_eV": 0.185, "absorption_edge's_rise_eV": 0.211, "optical_mass_in_electron_masses": 0.493, "optical_mass_by_axis": {"across c": 0.493, "along c": 0.493}, "unscreened_plasma_energy_eV": 1.38, "states_at_the_fermi_level_per_eV_cm3": 5.9e+21}}, "band_at_the_fermi_surface": {"slope_over_the_undoped_band's": 0.93, "at_each_pair_of_k_points": [0.96, 0.93, 0.94, 0.92], "with_only_the_seven_nearest_put_down_to_the_array": 0.88, "with_the_array's_own_slowing": 0.77, "weight_kept_percent": 78, "on_the_dopant_percent": 5.3, "mostly_in_its_shell": "p", "on_the_replaced_atom_when_undoped_percent": 0.5}, "scattering_potential_for_holes_eV_ang3": 8.0, "notes": ["It's given no absorption edge with the dopant, since the conduction band wasn't followed at that transition's k-point."]}, "agreement": "The methods agree on the number of free carriers. At the undoped lattice the gap narrows in HSE06, r²SCAN, TASK and LAK. Against the rigid bands', the optical mass changes by no more than 8% in HSE06, r²SCAN, TASK and LAK."}, "run_times": ["PBEsol relaxation of a doped cell in VASP, 6 runs (64 atoms): 158 to 362 s each on 8 vCPUs (AMD EPYC).", "r²SCAN relaxation of a doped cell in VASP, 3 runs (64 atoms): 569 to 1,870 s each on 32 vCPUs (AMD EPYC).", "r²SCAN bands of the doped cell in VASP, 2 runs (64 atoms): 1,947 to 4,023 s each on 32 vCPUs (AMD EPYC).", "r²SCAN stress of the doped cell in VASP (64 atoms): 7,647 s on 32 vCPUs (AMD EPYC).", "r²SCAN stress of the undoped cell in VASP (64 atoms): 1,414 s on 32 vCPUs (AMD EPYC).", "r²SCAN bands of the undoped cell in VASP (64 atoms): 2,496 s on 32 vCPUs (Intel Xeon).", "r²SCAN bands of the undoped cell with carriers in a uniform background in VASP (64 atoms): 1,301 s on 32 vCPUs (AMD EPYC).", "TASK bands of the doped cell in VASP (64 atoms): 2,559 s on 32 vCPUs (AMD EPYC).", "TASK bands of the undoped cell in VASP (64 atoms): 1,316 s on 32 vCPUs (AMD EPYC).", "TASK bands of the undoped cell with carriers in a uniform background in VASP (64 atoms): 1,671 s on 32 vCPUs (AMD EPYC).", "LAK bands of the doped cell in VASP (64 atoms): 2,613 s on 32 vCPUs (Intel Xeon).", "LAK bands of the undoped cell in VASP (64 atoms): 1,797 s on 32 vCPUs (AMD EPYC).", "LAK bands of the undoped cell with carriers in a uniform background in VASP (64 atoms): 1,262 s on 32 vCPUs (Intel Xeon).", "HSE06 bands of the doped cell in VASP (64 atoms): 10,415 s on 32 vCPUs (AMD EPYC).", "HSE06 bands of the undoped cell in VASP (64 atoms): 8,037 s on 32 vCPUs (Intel Xeon).", "HSE06 bands of the undoped cell with carriers in a uniform background in VASP (64 atoms): 7,424 s on 32 vCPUs (Intel Xeon)."]}